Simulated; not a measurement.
{"formula": "Na2CuCrF7", "space_group": "Pnma", "property": "surface energy and band edges", "of": {"face": "(0 0 1)", "termination": "F, with 2 F at 1.30 Å, NaCr at 1.68 Å, 2 F at 2.19 Å, F at 2.58 Å and F at 3.18 Å beneath it as cut"}, "method": {"name": "r²SCAN+U (U = 1 eV on Cr) on a slab", "program": "dft"}, "notes": ["The cut isn't flat, but goes round some atoms.", "The cut breaks 19.3 Na–F (2.22 to 3.07 Å) and 5.5 Cu–F (2.19 Å) bonds per nm², for the two new faces together.", "With a U, the d or f electrons at a face may have several states, and no other was sought.", "The slab is bare and stoichiometric. A learned potential (PET-OMat) chose its cut and starting positions, from which r²SCAN+U relaxed it, with its middle held.", "The remaining notes are on the crystal's structure and ground state.", "r²SCAN+U can choose the wrong magnetic order, or give one to a crystal that really has none."], "caution": "Some of these results are doubtful; see the notes after them.", "values": {"surface_energy_J_per_m2": null, "ionisation_energy_eV": null, "electron_affinity_eV": null}, "structure": {"cell": {"a": 10.31, "b": 7.033, "c": 7.535}, "sites": [["Na", "4a", 0, 0, 0], ["Na", "4c", 0.2509, 0.25, 0.2814], ["Cu", "4b", 0, 0, 0.5], ["Cr", "4c", 0.2391, 0.25, 0.7874], ["F", "4c", 0.0035, 0.25, 0.4058], ["F", "4c", 0.1552, 0.25, 0.0167], ["F", "4c", 0.3278, 0.25, 0.5608], ["F", "8d", 0.1223, 0.0494, 0.7333], ["F", "8d", 0.1469, 0.5453, 0.3506]], "relaxed_in": "r²SCAN+U (U = 1 eV on Cr)", "starting_structure": "a calculated one from the Materials Project", "slab": {"atoms": 264, "thickness_A": 22.6, "surface_cell": {"a": 10.31, "b": 14.07, "gamma": 90.0}}}, "ground_state": {"method": "r²SCAN+U", "program": "dft", "energy_above_hull_meV_per_atom": 8, "magnetic_order": "antiferromagnetic"}, "notes_on_the_results": {"notes": ["The slab, or the cell that it's set against, may not have kept the crystal's state of spins and orbitals, since the slab has under a quarter of that cell's gap. So its figures are unreliable, and none is given as a value.", "The remaining notes are on the crystal's structure and ground state.", "In its magnetic order, a distortion shifts atoms by up to 0.02 Å, which is averaged out in the structure that is given.", "The crystal has moments on Cu, which has no U, and in our tests on such compounds the gap in r²SCAN+U was typically a third of HSE06's."], "on_the_method": {"known_error": "None applies, since it gives no value."}}, "run_times": {"this_property": ["The learned potential PET-OMat, first guess at the structure, which DFT may not use (88 atoms): 21 s on 4 vCPUs (AMD EPYC).", "The learned potential PET-OMat, screening and relaxations of candidate slabs, 7 runs: from 12 s (at most 96 atoms) to 16 min (at most 200 atoms, 5 faces) on 16 vCPUs (AMD EPYC), summing to 48 min.", "r²SCAN+U relaxation in a fixed cell, 7 runs (spin-polarised, cell with vacuum): from 3.1 min (88 atoms, 4 k-points, 10 steps) to 36 min (176 atoms, 9 k-points, 6 steps) on 16 vCPUs, summing to 1.8 h.", "r²SCAN+U relaxation in a fixed cell, 5 runs (264 atoms, spin-polarised, cell with vacuum): from 26 min (4 k-points, 7 steps) to 35 min (6 k-points, 6 steps) on 32 vCPUs (Intel Xeon), summing to 2.6 h.", "r²SCAN+U single point, 27 runs (spin-polarised): from 44 s (88 atoms, 4 k-points, cell with vacuum) to 39 min (264 atoms, 6 k-points, cell with vacuum) on 16 vCPUs, summing to 5.2 h.", "r²SCAN+U single point, 3 runs (spin-polarised, cell with vacuum): from 24 min (176 atoms, 36 k-points) to 43 min (264 atoms, 16 k-points) on 32 vCPUs (Intel Xeon), summing to 1.7 h.", "r²SCAN+U single point with band energies, 2 runs (264 atoms, 6 k-points, bands at 14 k-points, spin-polarised, cell with vacuum): 30 to 51 min each on 32 vCPUs (Intel Xeon).", "r²SCAN+U single point with band energies, 6 runs (spin-polarised): from 20 s (88 atoms, 4 k-points, bands at 1 k-point) to 62 min (264 atoms, 4 k-points, bands at 14 k-points, cell with vacuum) on 16 vCPUs, summing to 3.1 h.", "HSE06 single point with band energies (88 atoms, 4 k-points, bands at 2 k-points, spin-polarised): 1.8 min on 32 vCPUs (AMD EPYC).", "HSE06 single point, out of memory, 4 runs (176 atoms, 4 k-points, spin-polarised, cell with vacuum): 67 s to 3.9 min each on 16 vCPUs, summing to 11 min.", "HSE06 single point (88 atoms, 4 k-points, spin-polarised, cell with vacuum): 22 min on 16 vCPUs (Intel Xeon).", "Together these used 363 vCPU-hours.", "These runs were for 9 cuts of its faces together."]}}